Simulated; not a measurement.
{"fragment": "SiHI2", "formula": "SiHI2", "covered_by": "PF3*, 3 in the cell, or 2.9 a nm²", "face": "δ-Ni₂Si(100)", "about": "Part of a network of reactions for the thermal atomic layer deposition of Ni2Si on itself. The slab was cut from the crystal at rev-vdW-DF2's lattice (a = 5.016, b = 3.715, c = 7.040 Å), and is 6.9 Å thick, with its lowest 44% of atoms held and Ni outermost. In rev-vdW-DF2 it had the lowest surface energy, by only 1 to 3%, of 57 endings of 9 low-index faces that aren't polar, each in its smallest cell, at chemical potentials midway between those of the film's equilibria with its two neighbouring solids. In rev-vdW-DF2's tests of this slab with Cl, CO and an adatom, a finer k-mesh than the energies' moved an energy of adsorption by up to 0.007 eV (0.5%), a wider cell (where the site was the same) by 0.009 eV (0.7%), and more held layers by 0.07 eV (5.0%), where the percentages are of those energies' mean size. The film is taken to be this form of the crystal, though it may grow in another, or be amorphous.", "method": "Plane-wave PAW DFT in our DFT code. rev-vdW-DF2 made the structures and vibrations, from starts that learned potentials proposed, and r²SCAN+rVV10, optB88-vdW and RPBE are single points on those structures. optB88-vdW is close kin to rev-vdW-DF2, so their agreement shows little. RPBE has no dispersion, so it binds large fragments too weakly, to the slab and to each other. A star marks what is adsorbed. Energies are electronic, with no zero-point energy unless they say so. PET-MAD ran with D3 dispersion. The slab is Ni48Si24, with its lowest 32 atoms held, in a cell of 1.05 nm² by 22.5 Å, with a dipole correction. Its k-mesh is 2×2 shifted for structures and 3×3 for energies, which are extrapolated from a Gaussian smearing of 0.2 eV. Each energy had a search for lower electronic states. rev-vdW-DF2's also tested for a magnet, and the other methods have spin only where it found one. In a bond or a structure the slab's atoms are marked (s) and the layer's (l), and z is from the slab's highest atom under the layer alone. Atoms count as bonded within 1.22 times the sum of their covalent radii plus 0.1 Å, and hollows of different stacking aren't told apart. Wavenumbers are with the slab held still, so by the reduced mass the stretch of a bond to one of its atoms is too low, by up to about half where that atom is much the lighter. The layer is held still too, so the stretch of a heavy atom's bond to one of its light atoms can be several times too low. The layer's copies are spectators, and whatever the equation names is added to them. Every structure has that same count, which stay whole on the slab but are arranged anew, and its energy is taken against the layer alone, as its own search arranged it, which needn't be the lowest way. What is added can squeeze the spectators into the rest of a small cell, which can cost more than on a wide face at this coverage. Only a metal atom that is added, bare or in a complex, may bond to spectators, and not if one of its ligands is their like. Any other bond to one counts as another species, and so as another step. Whether such a layer would form, or last at a process's temperature, isn't tested here.", "the_layer_alone_in_rev-vdW-DF2": {"copies_by_their_bonds": {"P to 1 Ni": 3}}, "known_errors": ["Against 9 binding energies of H, O and small molecules on Ru, Rh and Ir, derived from measurements, the mean absolute error was 0.33 eV (29% of the mean size) in rev-vdW-DF2, 0.49 (43%) in r²SCAN+rVV10, 0.33 (29%) in optB88-vdW and 0.29 (25%) in RPBE. In rev-vdW-DF2, all of them were too strong. RPBE's error is mostly that of NH₃ and two alkanes, which it binds too weakly or not at all. In rev-vdW-DF2, 7 differences between them of over 0.2 eV (0.61 on average) were 25% off, and 100% had the right sign. So rev-vdW-DF2 missed our pass mark (0.2 eV and 25%, with differences under 50% off and 85% right in sign). Trends between faces are barely tested. No measured case had a halogen, a precursor or a large ligand, or was on Mo or a compound.", "That check is of clean faces. Among spectators only two values were checked, water's binding among O on Ru and CO's barrier to burning among O on Rh (with 0.44 of a layer, against the measured 0.5), and the mean absolute error was 0.18 eV (20% of the mean size) in rev-vdW-DF2, 0.33 (37%) in r²SCAN+rVV10, 0.18 (21%) in optB88-vdW and 0.27 (30%) in RPBE. These are too few for a pass.", "A lower arrangement may exist. A fragment that is no step's reactant has seldom had such a start.", "Of 161 random states and tops on covered faces, a search twice as long from another seed found one lower by over 0.1 eV for 29 (18%), by 1.12 eV at most, and only a higher one for 25. It found one for 1 of the 2 that had none.", "In 14 random cases with no spin in the narrower cells, VASP's r²SCAN+rVV10 gave the saddles' heights over their two ends within 0.008 eV of this program's on average (1.0% of their mean size), and 0.04 eV at worst."], "search": "The learned potential PET-MAD relaxed 64 starts, and then 32 changes to the lowest. Some were set aside, as it broke up (10 starts); a spectator broke up (2 starts). Another learned potential relaxed the lowest again. DFT relaxed 5 of the proposed structures.", "reaction": "2 HI(g) + SiH4(g) → SiHI2* + 2.5 H2(g)", "its_energy_eV": {"covered": {"rev-vdW-DF2": -3.53, "r²SCAN+rVV10": -3.74, "optB88-vdW": -3.56, "RPBE": -1.82, "range": "1.92 eV, 61% of their mean size (0.21 eV without RPBE)", "signs": "agree"}, "clean": {"rev-vdW-DF2": -3.98, "r²SCAN+rVV10": -4.37, "optB88-vdW": -3.83, "RPBE": -2.77}}, "rise_from_the_clean_face_eV": {"rev-vdW-DF2": 0.44, "r²SCAN+rVV10": 0.63, "optB88-vdW": 0.27, "RPBE": 0.94, "range": "0.67 eV, 118% of their mean size (0.36 eV without RPBE)", "signs": "agree"}, "in_rev-vdW-DF2": {"bonded": "I to 2 Ni; Si to 2 Ni; I to 1 Ni", "bonded_on_the_clean_face": "I to 1 Ni (×2); Si to 3 Ni", "bonds_to_the_slab_Å": {"I1–Ni(s)": [2.63, 2.64], "Si2–Ni(s)": [2.23, 2.32], "I4–Ni(s)": [2.55]}, "own_bonds_Å": {"I1–Si2": 2.65, "Si2–H3": 1.5, "Si2–I4": 2.71}, "bader_charge_e": 0.23, "bader_charges_e": {"I1": -0.21, "Si2": 1.28, "H3": -0.59, "I4": -0.25}, "work_function_eV": {"the_layer_alone": 5.45, "with_it": 5.11}, "wavenumbers_cm-1": "29 52 69 91 104 114 226 240 305 597 621 2112", "to_the_nearest_spectators_Å": ["I1–F(l) 3.16", "I4–F(l) 3.31", "Si2–F(l) 3.39"], "structure_Å": "I1 0.00 0.00 1.88; Si2 -1.86 1.84 1.45; H3 -1.71 2.64 2.70; I4 -3.81 0.27 2.48; Ni(s) 0.92 0.24 -0.58; Ni(s) -0.84 -1.54 -0.09; Ni(s) -1.78 2.76 -0.58; Ni(s) -3.48 0.95 0.04; F(l) 1.73 -2.51 2.72; F(l) -6.96 1.29 2.30; F(l) -3.86 4.30 2.66"}, "doubts": ["Some of these results are doubtful; see the notes after them."], "notes_on_the_results": {"doubts": ["In rev-vdW-DF2 1 of 6 starts of SiHI2* on the clean face didn't stay as they were. The lowest of those became SiHI* + I*, 0.05 eV below the given state, which may be short-lived."]}, "run_times": ["a search for a fragment's layers with the learned potential PET-MAD (120 atoms): 4,139 s on 16 vCPUs (AMD EPYC).", "anneals by molecular dynamics, and relaxations with a learned potential, and not DFT (84 atoms): 119 s on one shared H100.", "relaxations with a learned potential, and not DFT, 2 runs (84 to 88 atoms): 1 to 2 s each on one shared H100.", "rev-vdW-DF2 relaxation of a slab in our DFT code, 10 runs (84 to 88 atoms): 77 to 254 s each on 16 vCPUs (AMD EPYC, Intel Xeon).", "rev-vdW-DF2 single point on a slab in our DFT code, with a search for lower electronic states, 4 runs (84 to 88 atoms): 38 to 478 s each on 16 vCPUs (AMD EPYC, Intel Xeon).", "a search for a fragment's poses with the learned potential PET-MAD (76 atoms): 546 s on 16 vCPUs (AMD EPYC).", "a search for a fragment's poses among spectators with the learned potential PET-MAD (88 atoms): 689 s on 16 vCPUs (Intel Xeon).", "r²SCAN+rVV10 single point on a slab in our DFT code, with a search for lower electronic states, 2 runs (84 to 88 atoms): 178 to 180 s each on 16 vCPUs (AMD EPYC).", "optB88-vdW single point on a slab in our DFT code, with a search for lower electronic states, 2 runs (84 to 88 atoms): 66 to 118 s each on 16 vCPUs (AMD EPYC, Intel Xeon).", "RPBE single point on a slab in our DFT code, with a search for lower electronic states, 2 runs (84 to 88 atoms): 46 to 56 s each on 16 vCPUs (AMD EPYC, Intel Xeon).", "rev-vdW-DF2 force constants of an adsorbate by finite differences in our DFT code (88 atoms): 367 s on 16 vCPUs (AMD EPYC)."]}